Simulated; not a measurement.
{"formula": "Sr2MnNi3As4", "space_group": "P-4m2", "property": "magnetocrystalline anisotropy and orbital moments", "method": {"name": "r²SCAN with spin–orbit coupling, in the projected form, by second variation, summed by tetrahedra", "program": "dft", "known_error": "On 20 ferromagnetic metals in our tests, given their measured structures and orders, it had the measured easy direction for 16 and the anisotropy constant within a factor of two for 10, but another order can reverse its sign. r²SCAN has no unique form for spins that can tilt. On 60 random magnets with small cells, in the DFT code but with smearing, older PAW data and coarser k-meshes, the spin–orbit part in its multicollinear form, which we trust less, differed from the projected form's by a median of 21%, and had the other sign for 6. In the projected form, second variation came within 10% of self-consistent runs for 56 of the 58 of those that had both."}, "notes": ["The anisotropy is for 0 K, and includes the dipolar energy. We haven't tested the orbital moments against measurements.", "An element's sites are numbered as they come in the structure.", "The remaining notes are on the crystal's structure and ground state.", "r²SCAN can give a metal moments that are too large, or that the real one lacks, and can choose the wrong order."], "structure": {"cell": {"a": 4.246, "c": 9.937}, "sites": [["Sr", "2g", 0, 0.5, 0.2588], ["Mn", "1a", 0, 0, 0], ["Ni", "1b", 0.5, 0.5, 0], ["Ni", "2g", 0, 0.5, 0.6111], ["As", "1c", 0.5, 0.5, 0.5], ["As", "1d", 0, 0, 0.5], ["As", "2g", 0, 0.5, 0.8613]], "relaxed_in": "r²SCAN", "starting_structure": "a calculated one from the Alexandria database"}, "values": {"anisotropy_constant_MJ_per_m3": -0.099, "anisotropy_energy_meV_per_magnetic_atom": -0.11, "easy_plane_at_right_angles_to": "c", "direction_is_clear_of_the_k_point_error": true, "field_that_turns_it_out_of_the_plane_T": 0.99, "spin_magnetisation_T": 0.25, "orbital_moments_μB": {"spins along c": {"Mn": 0.015, "Ni1": 0.016, "Ni2": -0.002}, "spins along a": {"Mn": 0.016, "Ni1": 0.023, "Ni2": 0.005}}}, "ground_state": {"method": "r²SCAN", "program": "dft", "energy_above_hull_meV_per_atom": 38, "magnetic_order": "ferromagnetic"}, "notes_on_the_results": {"notes": ["Spin–orbit coupling is added to the collinear state by second variation. In r²SCAN the spin moments within atomic spheres are Mn 3.86, Ni1 −0.14, Ni2 −0.04, As3 −0.06 μB.", "The spins lie in the plane at right angles to c. Along c they cost 0.110 meV per magnetic atom more, so K = −0.099 MJ/m³, to within about 0.041 from the k-points and how they are summed.", "In meV per magnetic atom, the energy along a less that along c is made of −0.062 from spin–orbit coupling in second variation with smearing, −0.013 from removing the smearing and −0.035 from the dipolar fields between the atoms (without a sample's shape). Half the change in each element's spin–orbit energy is Sr −0.004, Mn +0.033, Ni −0.030, As −0.061. That splits what two elements cause together equally between them, and would add up to the first part if second order were exact.", "Orbital moments are means over a site's atoms, projected on orthogonalised (Löwdin) atomic orbitals, in second variation, and positive where parallel to the atom's spin.", "As a magnet it has no easy axis, and so no magnetic hardness.", "The dipolar part is summed over the spin density of the run without spin–orbit coupling. It leaves out each atom's field on itself, taking an atom to be all the points that lie nearest to it. With touching spheres as the atoms, it would be −0.030 meV per magnetic atom, in place of −0.035.", "In its projected form, r²SCAN sees the spin density only along the direction that is being tested, so a tilt of the spins away from that direction has no exchange field.", "The finest k-mesh has 1,728 points. The directions' energies are summed on it by tetrahedra, which have no smearing but converge more slowly with the k-mesh. The density, the spin and orbital moments and the elements' shares have a Gaussian smearing of 0.1 eV. The PAW data and the cutoff, of 528 eV, are the defaults of the DFT code."]}, "run_times": {"this_property": ["r²SCAN single point (10 atoms, 216 k-points, spin-polarised): 37 s on 4 vCPUs (Intel Xeon).", "NumPy and SciPy, dipolar sum over the spin density: 6 s on 4 vCPUs (Intel Xeon).", "r²SCAN single point with force-theorem magnetic anisotropy, continued from the converged state (10 atoms, 216 k-points, 1,728-point k-mesh for the non-self-consistent bands, spin-polarised): 4.7 min on 4 vCPUs (Intel Xeon).", "Together these used 22 vCPU-minutes."]}}